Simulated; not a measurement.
{"formula": "Ca2RuSbO6", "space_group": "P2_1/c", "property": "band gap and magnetic moments under pressure", "method": {"name": "r²SCAN, from cells of slightly less and more volume with the shape and atoms relaxed, at 0 K", "program": "dft", "known_error": "In our tests of r²SCAN on nine mostly stiff crystals without moments, the gap's dE/d ln V was on average 1.0 eV from the measured one and its dE/dP 7 meV per GPa, though a soft crystal's error per GPa can be many times that, and those tests say nothing of a magnet's slopes."}, "notes": ["The slopes leave out spin–orbit coupling, which can change them.", "The remaining notes are on the crystal's structure and ground state.", "The magnetic orders were compared without spin–orbit coupling, which is strong on Ru, and can change which is lowest.", "r²SCAN can choose the wrong magnetic order, or give one to a crystal that really has none."], "caution": "Some of these results are doubtful; see the notes after them.", "values": {"gap_slope_with_pressure_meV_per_GPa": -1.9, "gap_slope_with_log_volume_eV": 0.33, "least_direct_gap_slope_with_log_volume_eV": 0.28, "log_moment_slope_with_log_volume": 0.37, "hydrostatic_bulk_modulus_GPa": 172}, "structure": {"cell": {"a": 5.408, "b": 5.673, "c": 9.338, "beta": 124.3}, "sites": [["Ca", "4e", 0.232, 0.0574, 0.7503], ["Ru", "2a", 0, 0, 0], ["Sb", "2d", 0.5, 0, 0.5], ["O", "4e", 0.152, 0.1901, 0.4503], ["O", "4e", 0.2553, 0.706, 0.4474], ["O", "4e", 0.3544, 0.0382, 0.2516]], "relaxed_in": "r²SCAN", "starting_structure": "a calculated one from the Alexandria database"}, "ground_state": {"method": "r²SCAN", "program": "dft", "energy_above_hull_meV_per_atom": 62, "band_gap_eV": 0.71, "band_gap_with_spin_orbit_eV": 0.68, "magnetic_order": "antiferromagnetic"}, "notes_on_the_results": {"notes": ["With 2% less and more volume (steps of 0.02 in ln V), and the shape and atoms relaxed, in the same magnetic order, the pressure changes by +3.59 and −3.31 GPa, which is a bulk modulus of 172 GPa. Each 1% of volume changes a by 0.41%, b by 0.24% and c by 0.42%, and the angles too.", "The r²SCAN gap changes by −8 meV when squeezed and by +5 meV when stretched, so dE/d ln V is 0.33 eV and dE/dP is −1.9 meV per GPa.", "The least direct gap changes by −6 meV when squeezed and by +5 meV when stretched, so its dE/d ln V is 0.28 eV and its dE/dP is −1.6 meV per GPa.", "The integral of the spin density's size, which is 0.11 μB per atom, changes by −0.70% when squeezed and by +0.77% when stretched, so d ln m/d ln V is 0.37.", "A slope of under 1 eV in the volume is within the method's error, so even its sign is unsure.", "The remaining notes are on the crystal's structure and ground state.", "Without a U, the gap in r²SCAN of a compound with moments on an open d shell can be several times too narrow."]}, "run_times": {"this_property": ["r²SCAN relaxation in a fixed cell, 9 runs (40 atoms, 96 k-points, spin-polarised): from 1.9 min to 3.1 min (both of those: 3 steps) on 16 vCPUs (Intel Xeon), summing to 23 min.", "r²SCAN single point with band energies, 3 runs (40 atoms, 96 k-points, spin-polarised): from 65 s (bands at 57 k-points) to 2.7 min (bands at 74 k-points) on 16 vCPUs (Intel Xeon), summing to 5.1 min.", "Together these used 7.4 vCPU-hours."]}}